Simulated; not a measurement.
{"formula": "Ca2OClF", "space_group": "C2/m", "property": "effective masses", "method": {"name": "r²SCAN without spin–orbit coupling or phonons, as the bare bands' conductivity masses, averaged over each edge's carriers at 300 K", "program": "The DFT code and BoltzTraP2 26.3.1", "known_error": "We have no test on bands as narrow as its holes', whose masses depend strongly on the functional, and whose real carriers often hop as small polarons, while in our tests the electrons' masses of 12 semiconductors were 8% off HSE06's."}, "notes": ["A carrier's mass is the harmonic mean over directions.", "The distance to the next band is the least at one k-point, among the states within 0.1 eV of the edge.", "Values are capped at 50 mₑ. A heavier mass is only rough, and the interpolation's noise can make it far too light.", "Coordinates of k are in the reciprocal axes of the conventional cell.", "The remaining notes are on the crystal's structure and ground state.", "The gap in r²SCAN is typically 20 to 30% too narrow, by our tests."], "structure": {"cell": {"a": 13.116, "b": 3.865, "c": 9.408, "beta": 128.79}, "sites": [["Ca", "4i", 0.069, 0, 0.3128], ["Ca", "4i", 0.3182, 0, 0.9368], ["O", "4i", 0.1339, 0, 0.9101], ["Cl", "4i", 0.3259, 0, 0.3995], ["F", "4i", 0.4288, 0, 0.8121]], "relaxed_in": "r²SCAN", "starting_structure": "a calculated one from the Alexandria database"}, "values": {"electron_mass_mₑ": 0.54, "electron_masses_by_direction_mₑ": {"along [10−1]": 0.51, "along b": 0.53, "at 21° from the normal to the ab plane": 0.58}, "electron_density_of_states_mass_mₑ": 0.53, "effective_density_of_conduction_states_at_300_K_per_cm3": 9.6e+18, "conduction_bottom_at": "Γ", "distance_to_the_next_conduction_band_eV": 1.49, "hole_mass_mₑ": 12, "hole_masses_by_direction_mₑ": {"along b": 5.7, "at 6° from a": 22, "at 6° from the normal to the ab plane": "over 50"}, "hole_density_of_states_mass_mₑ": 19, "effective_density_of_valence_states_at_300_K_per_cm3": 2e+21, "valence_top_at": "near k = (0.92, 0.42, −0.46)", "distance_to_the_next_valence_band_eV": 0.0}, "ground_state": {"method": "r²SCAN", "program": "dft", "energy_above_hull_meV_per_atom": 67, "magnetic_order": "none"}, "notes_on_the_results": {"notes": ["Holes, whose edge lies at a point near k = (0.92, 0.42, −0.46): 5.65 mₑ along b, 21.7 at 6° from a and 56 at 6° from the normal to the ab plane, with a harmonic mean of 12.5. Their density-of-states mass, with all bands and valleys, is 18.7 mₑ. At the edge's own wavevector, the next band lies 0.10 eV lower. Among the states within 0.1 eV of the edge, that vertical distance falls to zero."]}, "run_times": {"this_property": ["r²SCAN single point with band energies, 2 runs (10 atoms, 48 k-points): 8 s (bands at 1 k-point) and 14 s (bands at 88 k-points) on 4 vCPUs (Intel Xeon).", "r²SCAN single point with band energies, 4 runs (10 atoms, 48 k-points): from 8 s (bands at 320 k-points) to 23 s (bands at 292 k-points) on 16 vCPUs (Intel Xeon), summing to 51 s.", "BoltzTraP2, band interpolation and Boltzmann transport (10 atoms, 5 bands, 608 irreducible k-points): 8 s on 4 vCPUs (AMD EPYC).", "Together these used 16 vCPU-minutes."]}}